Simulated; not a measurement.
{"material": "amorphous Mg₀.₈Ti₀.₂O₀.₈₇N₀.₂₂ on GaSb", "family": "amorphous insulators on silicon, germanium and other cubic channels", "design": {"channel": "GaSb", "host": "Mg", "guest": "Ti", "share": 0.2, "nitrogen": 0.2}, "what": "one periodic stack of amorphous Mg₀.₈Ti₀.₂O₀.₈₇N₀.₂₂ and GaSb(001), with two interfaces", "formula": "Ga48Mg73Ti18N22O88Sb40", "method": "A stack is periodic, with two abrupt interfaces on GaSb(001), and has no native oxide, interlayer, hydrogen or fixed charge. Both of the channel's faces end in Ga. The insulator has just enough extra anions to take the electrons of the faces' cut bonds. The insulator was melted and quenched between the faces by the learned potential PET-MAD, with every mass set to 25 u, under restraints that keep the channel whole, its back bonds free of anions, the anions apart and the film unpolarised. Then r²SCAN relaxed it for up to about eight steps at one k-point, with the channel's inner planes held, and lined up the two sides by the potentials at their atoms. The insulator's edges are medians over 6 cells of the glass alone, which PET-MAD quenched and r²SCAN relaxed. They are from PBE0 with 1/ε∞ of exact exchange, in one snapshot of PET-MAD's zero-point and 300 K vibrations. The channel's edges are HSE06's at r²SCAN's lattice, with the valence edge raised as spin–orbit coupling raises r²SCAN's. The code is our DFT code, but for the channel's lattice and spin–orbit shift and the glass's ε∞, which are VASP's.", "check_against_measurements": {"summary": "This method failed its check, against internal photoemission from one group on 12 channels and photoemission from seven groups on silicon. Between channels, a change in the insulator's conduction edge over the channel's valence edge was 0.68 eV off (root mean square), where 0.5 was allowed and predicting no change gives 0.70. A change of insulator was 0.69 eV off for electrons, against 0.64, and 0.87 for holes, against 0.92. Without silica, both were about twice as far off as predicting no change. Against internal photoemission, the conduction edges of insulators other than silica lay 0.5 eV too low on silicon, on average, and 0.5 eV too high on germanium. Barriers for holes were 0.7 eV too high on average, and Al₂O₃'s and HfO₂'s on silicon 0.9 to 2.3 eV too high. Nine of the alloy channels weren't compared, SiGe among them. The channel's gap, which the barrier for electrons subtracts, is unchecked, as are the density, the permittivity and the bonds.", "properties": {}}, "caveats": ["The potential feels no long-range field, and it sets where the ions near the interface end up, and so the interface's dipole. Melting eight pairs again in r²SCAN moved their mean barriers by up to 0.7 eV, and the standard errors leave that out.", "A stack has a gap if r²SCAN gives it over 0.3 eV at its one k-point. The others are averaged in, and the mean is unsound if they are the majority.", "By our own rule, a cell is partly crystallised if its cations' strongest Bragg peak is over half a perfect crystal's. Glassy ones have 0.15 to 0.4 of it, and some lie between.", "The hybrid's gaps of these glasses can miss those of real films by about 2 eV either way. Silica's is 9.9 eV against a measured 8.9 (Afanas'ev and Stesmans, 2000)."], "this_stack": {"electron_barrier_ev": 1.973, "hole_barrier_ev": 2.337, "r2scan_gap_at_one_k_point_ev": 0.983}, "mean_of_all_stacks": {"electron_barrier_ev": 1.686, "hole_barrier_ev": 2.619, "percent_with_a_gap": 100.0}, "partly_crystallised": false, "strongest_bragg_peak_of_the_cations": 0.159, "mean_atom_of_the_channel_faces": {"bonds_to_insulator_anions": 1.875, "bonds_to_insulator_cations": 0.5, "bonds_along_the_face": 0.0, "share_with_under_four_bonds": 0.125}, "largest_force_left_ev_angstrom": 0.645, "quench_ps": 14.1, "structure_from_learned_potential": {"lattice_angstrom": [[12.272, 0.0, 0.0], [0.0, 12.272, 0.0], [0.0, 0.0, 34.563]], "sites_fractional": [["Ga", 0.002, 0.9803, 0.447], ["Ga", 0.2167, 0.2555, 0.4448], ["Ga", 0.0326, 0.5544, 0.4317], ["Ga", 0.2322, 0.7075, 0.4591], ["Ga", 0.5114, 0.0318, 0.4461], ["Ga", 0.7165, 0.2313, 0.4584], ["Ga", 0.4958, 0.4645, 0.44], ["Ga", 0.7745, 0.761, 0.4437], ["Sb", 0.1242, 0.3888, 0.3965], ["Sb", 0.3631, 0.1309, 0.4014], ["Sb", 0.1448, 0.8661, 0.4045], ["Sb", 0.3736, 0.6176, 0.4049], ["Sb", 0.6322, 0.3554, 0.3982], ["Sb", 0.8718, 0.1212, 0.4074], ["Sb", 0.6232, 0.8781, 0.4047], ["Sb", 0.869, 0.6302, 0.3918], ["Ga", 0.9928, 0.2451, 0.3576], ["Ga", 0.2502, 0.9983, 0.3564], ["Ga", 0.0101, 0.7597, 0.3554], ["Ga", 0.2572, 0.5067, 0.3537], ["Ga", 0.4936, 0.2451, 0.355], ["Ga", 0.7511, 0.0004, 0.3581], ["Ga", 0.4997, 0.7483, 0.3585], ["Ga", 0.7433, 0.4918, 0.3535], ["Sb", 0.125, 0.125, 0.3107], ["Sb", 0.375, 0.375, 0.3107], ["Sb", 0.125, 0.625, 0.3107], ["Sb", 0.375, 0.875, 0.3107], ["Sb", 0.625, 0.125, 0.3107], ["Sb", 0.875, 0.375, 0.3107], ["Sb", 0.625, 0.625, 0.3107], ["Sb", 0.875, 0.875, 0.3107], ["Ga", 0.0, 0.0, 0.2663], ["Ga", 0.25, 0.25, 0.2663], ["Ga", 0.0, 0.5, 0.2663], ["Ga", 0.25, 0.75, 0.2663], ["Ga", 0.5, 0.0, 0.2663], ["Ga", 0.75, 0.25, 0.2663], ["Ga", 0.5, 0.5, 0.2663], ["Ga", 0.75, 0.75, 0.2663], ["Sb", 0.125, 0.375, 0.2219], ["Sb", 0.375, 0.125, 0.2219], ["Sb", 0.125, 0.875, 0.2219], ["Sb", 0.375, 0.625, 0.2219], ["Sb", 0.625, 0.375, 0.2219], ["Sb", 0.875, 0.125, 0.2219], ["Sb", 0.625, 0.875, 0.2219], ["Sb", 0.875, 0.625, 0.2219], ["Ga", 0.0, 0.25, 0.1775], ["Ga", 0.25, 0.0, 0.1775], ["Ga", 0.0, 0.75, 0.1775], ["Ga", 0.25, 0.5, 0.1775], ["Ga", 0.5, 0.25, 0.1775], ["Ga", 0.75, 0.0, 0.1775], ["Ga", 0.5, 0.75, 0.1775], ["Ga", 0.75, 0.5, 0.1775], ["Sb", 0.125, 0.125, 0.1331], ["Sb", 0.375, 0.375, 0.1331], ["Sb", 0.125, 0.625, 0.1331], ["Sb", 0.375, 0.875, 0.1331], ["Sb", 0.625, 0.125, 0.1331], ["Sb", 0.875, 0.375, 0.1331], ["Sb", 0.625, 0.625, 0.1331], ["Sb", 0.875, 0.875, 0.1331], ["Ga", 0.0026, 0.0014, 0.0889], ["Ga", 0.2472, 0.2534, 0.0881], ["Ga", 0.9982, 0.5049, 0.0883], ["Ga", 0.247, 0.7514, 0.0853], ["Ga", 0.4998, 0.0021, 0.0894], ["Ga", 0.743, 0.2544, 0.0863], ["Ga", 0.5021, 0.5018, 0.0859], ["Ga", 0.7459, 0.7505, 0.0879], ["Sb", 0.1284, 0.3848, 0.0427], ["Sb", 0.3773, 0.13, 0.0447], ["Sb", 0.1274, 0.8889, 0.0403], ["Sb", 0.3793, 0.6307, 0.037], ["Sb", 0.627, 0.3848, 0.0381], ["Sb", 0.8843, 0.1329, 0.0452], ["Sb", 0.6327, 0.8917, 0.0442], ["Sb", 0.865, 0.6188, 0.0437], ["Ga", 0.9823, 0.2791, 0.9998], ["Ga", 0.2825, 0.0007, 0.9939], ["Ga", 0.9541, 0.7851, 0.0086], ["Ga", 0.2714, 0.477, 0.9931], ["Ga", 0.4794, 0.2687, 0.9977], ["Ga", 0.7856, 0.0012, 0.9978], ["Ga", 0.4825, 0.8011, 0.9999], ["Ga", 0.7893, 0.4739, 0.9892], ["Ti", 0.1777, 0.5626, 0.7094], ["Mg", 0.8234, 0.5065, 0.5041], ["Ti", 0.3495, 0.5221, 0.83], ["Mg", 0.4151, 0.3452, 0.9241], ["Mg", 0.4159, 0.4752, 0.6753], ["Mg", 0.7561, 0.3994, 0.6908], ["Mg", 0.3109, 0.0975, 0.8867], ["O", 0.0214, 0.0386, 0.6903], ["O", 0.7703, 0.144, 0.7921], ["Mg", 0.8982, 0.6817, 0.5696], ["Mg", 0.3959, 0.1581, 0.7957], ["N", 0.3662, 0.3332, 0.6346], ["O", 0.5872, 0.9336, 0.5527], ["Ti", 0.9806, 0.4053, 0.5621], ["Mg", 0.7802, 0.7742, 0.6292], ["Mg", 0.1085, 0.4444, 0.7929], ["O", 0.2893, 0.7613, 0.9171], ["O", 0.2323, 0.5405, 0.9445], ["N", 0.8412, 0.8637, 0.9765], ["Mg", 0.0761, 0.6802, 0.6395], ["Ti", 0.1103, 0.7375, 0.7833], ["Ti", 0.0099, 0.6686, 0.8505], ["Mg", 0.4156, 0.0299, 0.7209], ["N", 0.345, 0.4162, 0.5536], ["Mg", 0.3018, 0.6332, 0.6245], ["Mg", 0.9419, 0.4118, 0.84], ["N", 0.0006, 0.7813, 0.5358], ["O", 0.4819, 0.5148, 0.9261], ["Mg", 0.9561, 0.5752, 0.7394], ["Mg", 0.1795, 0.1026, 0.687], ["O", 0.6347, 0.5818, 0.7743], ["O", 0.4536, 0.5495, 0.6199], ["O", 0.9077, 0.8538, 0.458], ["O", 0.1152, 0.2569, 0.6655], ["O", 0.7379, 0.5597, 0.9495], ["Mg", 0.6802, 0.6518, 0.7247], ["O", 0.9858, 0.7245, 0.7539], ["Mg", 0.8953, 0.8143, 0.7849], ["Mg", 0.0352, 0.3313, 0.7112], ["Mg", 0.8018, 0.5848, 0.8978], ["O", 0.9165, 0.6748, 0.6257], ["N", 0.4945, 0.434, 0.492], ["Mg", 0.7698, 0.4909, 0.7709], ["O", 0.2362, 0.9548, 0.7178], ["O", 0.5224, 0.7013, 0.5399], ["Mg", 0.1117, 0.2038, 0.7867], ["Mg", 0.3015, 0.3279, 0.7395], ["Mg", 0.8269, 0.1544, 0.5807], ["N", 0.6421, 0.6182, 0.8741], ["Mg", 0.4165, 0.5837, 0.5215], ["Mg", 0.9748, 0.2905, 0.6354], ["N", 0.1597, 0.4308, 0.7363], ["O", 0.9421, 0.54, 0.5451], ["O", 0.5762, 0.0843, 0.7176], ["Ti", 0.5539, 0.0662, 0.5222], ["O", 0.9028, 0.5622, 0.8555], ["Mg", 0.6659, 0.2141, 0.9216], ["O", 0.2438, 0.0736, 0.9481], ["Mg", 0.7782, 0.9831, 0.8069], ["Mg", 0.624, 0.11, 0.7721], ["Mg", 0.4188, 0.8298, 0.5245], ["O", 0.8281, 0.1966, 0.902], ["O", 0.2264, 0.4465, 0.8438], ["O", 0.8707, 0.3272, 0.5861], ["Ti", 0.5867, 0.1962, 0.5898], ["Ti", 0.5642, 0.4807, 0.8807], ["O", 0.0404, 0.3381, 0.521], ["O", 0.7159, 0.1714, 0.6226], ["Mg", 0.3139, 0.3067, 0.8441], ["N", 0.4562, 0.4224, 0.8465], ["O", 0.9883, 0.2187, 0.7481], ["Ti", 0.9285, 0.8284, 0.9332], ["N", 0.2788, 0.0924, 0.6304], ["O", 0.4425, 0.4, 0.7254], ["O", 0.7169, 0.047, 0.9525], ["O", 0.1736, 0.1772, 0.5604], ["Mg", 0.2292, 0.8424, 0.5991], ["O", 0.3893, 0.9048, 0.9776], ["Mg", 0.6694, 0.8907, 0.9438], ["O", 0.9547, 0.1306, 0.6196], ["Mg", 0.1505, 0.6843, 0.5355], ["Mg", 0.322, 0.147, 0.5754], ["N", 0.5107, 0.1262, 0.6363], ["O", 0.5486, 0.5947, 0.6956], ["O", 0.5459, 0.7787, 0.9486], ["O", 0.6075, 0.9831, 0.8059], ["Ti", 0.4413, 0.4108, 0.5961], ["O", 0.6494, 0.1526, 0.8644], ["O", 0.84, 0.9035, 0.6563], ["O", 0.3776, 0.0117, 0.7779], ["Ti", 0.0092, 0.9327, 0.5448], ["Mg", 0.6211, 0.8416, 0.779], ["O", 0.7545, 0.8115, 0.8102], ["Ti", 0.2935, 0.8266, 0.6988], ["O", 0.3287, 0.1741, 0.707], ["O", 0.1155, 0.6485, 0.8886], ["O", 0.6791, 0.129, 0.5522], ["O", 0.3876, 0.8645, 0.5866], ["Ti", 0.9025, 0.04, 0.6603], ["O", 0.9298, 0.4579, 0.7786], ["Mg", 0.2202, 0.2389, 0.954], ["Mg", 0.5789, 0.0085, 0.8624], ["Ti", 0.3762, 0.1909, 0.655], ["O", 0.7127, 0.5149, 0.5451], ["O", 0.4935, 0.776, 0.8025], ["Mg", 0.1918, 0.3356, 0.5461], ["O", 0.094, 0.3926, 0.596], ["O", 0.2657, 0.2819, 0.9008], ["O", 0.6138, 0.7558, 0.6367], ["Mg", 0.2352, 0.7443, 0.8602], ["O", 0.2584, 0.8236, 0.807], ["O", 0.8172, 0.3199, 0.8303], ["O", 0.3829, 0.5714, 0.7822], ["O", 0.914, 0.3846, 0.6754], ["O", 0.3608, 0.6391, 0.8606], ["O", 0.8096, 0.5665, 0.7164], ["N", 0.257, 0.5291, 0.6662], ["Mg", 0.548, 0.2677, 0.8423], ["N", 0.2986, 0.7107, 0.5074], ["N", 0.2777, 0.2669, 0.4943], ["Mg", 0.7338, 0.7808, 0.8641], ["Mg", 0.4064, 0.8648, 0.9223], ["Mg", 0.5738, 0.3113, 0.7379], ["O", 0.7334, 0.5047, 0.6418], ["O", 0.0399, 0.5918, 0.6876], ["O", 0.0565, 0.2129, 0.9542], ["O", 0.2703, 0.253, 0.7893], ["O", 0.857, 0.9483, 0.7572], ["O", 0.8753, 0.0475, 0.8478], ["Mg", 0.8208, 0.0312, 0.9038], ["Mg", 0.532, 0.7902, 0.6876], ["Mg", 0.9293, 0.3001, 0.9255], ["N", 0.5818, 0.3485, 0.5804], ["O", 0.1386, 0.0956, 0.8739], ["Mg", 0.4147, 0.9797, 0.6273], ["Mg", 0.1105, 0.2589, 0.8726], ["Mg", 0.5475, 0.8021, 0.5859], ["O", 0.111, 0.948, 0.583], ["Ti", 0.6414, 0.1501, 0.6717], ["Mg", 0.4988, 0.5376, 0.7462], ["N", 0.4626, 0.1735, 0.5465], ["O", 0.6307, 0.3559, 0.8898], ["Mg", 0.7424, 0.9251, 0.5559], ["N", 0.8062, 0.6737, 0.4892], ["N", 0.879, 0.3632, 0.9749], ["O", 0.659, 0.8129, 0.7235], ["O", 0.4576, 0.968, 0.4925], ["N", 0.0815, 0.6484, 0.4701], ["Mg", 0.8857, 0.5493, 0.663], ["Mg", 0.2011, 0.3813, 0.6425], ["Ti", 0.7911, 0.1841, 0.846], ["O", 0.7571, 0.7701, 0.5714], ["Mg", 0.6033, 0.6314, 0.9364], ["O", 0.8805, 0.0009, 0.5574], ["Ti", 0.9519, 0.7331, 0.4875], ["O", 0.5335, 0.2328, 0.7853], ["O", 0.7876, 0.0868, 0.6899], ["O", 0.42, 0.9126, 0.6778], ["O", 0.2334, 0.777, 0.6534], ["N", 0.0256, 0.8109, 0.8271], ["O", 0.0317, 0.7513, 0.9609], ["Mg", 0.1397, 0.1432, 0.5071], ["Mg", 0.0884, 0.0671, 0.9276], ["Mg", 0.9716, 0.0581, 0.7471], ["O", 0.971, 0.9626, 0.9157], ["Mg", 0.9517, 0.2852, 0.4771], ["O", 0.5209, 0.2414, 0.948], ["Mg", 0.6406, 0.3884, 0.5214], ["O", 0.0907, 0.0423, 0.7881], ["Mg", 0.8529, 0.2825, 0.7721], ["Mg", 0.359, 0.6147, 0.917], ["O", 0.0244, 0.3828, 0.8928], ["Mg", 0.7667, 0.9269, 0.7107], ["O", 0.4103, 0.1802, 0.8519], ["Mg", 0.6004, 0.5944, 0.6425], ["O", 0.1771, 0.6848, 0.5911], ["O", 0.7278, 0.3572, 0.7461], ["Mg", 0.1174, 0.1007, 0.6058], ["O", 0.6303, 0.2891, 0.6831], ["Mg", 0.1625, 0.6917, 0.9403], ["Mg", 0.1444, 0.4848, 0.8946], ["O", 0.2105, 0.7086, 0.737], ["Mg", 0.4164, 0.907, 0.8193], ["O", 0.056, 0.0025, 0.4995], ["N", 0.61, 0.1265, 0.4738], ["Mg", 0.0331, 0.9954, 0.8413], ["N", 0.1038, 0.6133, 0.8109], ["O", 0.4076, 0.757, 0.7222], ["O", 0.061, 0.3103, 0.8222], ["O", 0.3394, 0.3439, 0.9768], ["Mg", 0.2244, 0.9652, 0.7754], ["Mg", 0.6787, 0.6686, 0.534], ["O", 0.0782, 0.1957, 0.4586], ["N", 0.7905, 0.339, 0.4884], ["Mg", 0.5707, 0.6484, 0.8203], ["Ti", 0.4059, 0.3163, 0.5162], ["Mg", 0.3569, 0.7258, 0.7738], ["Mg", 0.7319, 0.4251, 0.5939], ["O", 0.8604, 0.7415, 0.8975], ["O", 0.4227, 0.9573, 0.8759], ["O", 0.6925, 0.9174, 0.8893]]}, "structure_after_r2scan": {"lattice_angstrom": [[12.272, 0.0, 0.0], [0.0, 12.272, 0.0], [0.0, 0.0, 34.563]], "sites_fractional": [["Ga", 0.9993, 0.9675, 0.447], ["Ga", 0.2128, 0.2475, 0.4452], ["Ga", 0.0317, 0.5495, 0.4326], ["Ga", 0.2339, 0.7015, 0.4594], ["Ga", 0.5114, 0.0297, 0.4463], ["Ga", 0.717, 0.2249, 0.4604], ["Ga", 0.4927, 0.4534, 0.4438], ["Ga", 0.7745, 0.7514, 0.4447], ["Sb", 0.1233, 0.3842, 0.3973], ["Sb", 0.3621, 0.1274, 0.4015], ["Sb", 0.1449, 0.8609, 0.4047], ["Sb", 0.3745, 0.6108, 0.4065], ["Sb", 0.6318, 0.351, 0.3999], ["Sb", 0.873, 0.1142, 0.4091], ["Sb", 0.6242, 0.8749, 0.4063], ["Sb", 0.8691, 0.6268, 0.3921], ["Ga", 0.9907, 0.2419, 0.3583], ["Ga", 0.2489, 0.996, 0.3561], ["Ga", 0.0091, 0.7578, 0.3553], ["Ga", 0.256, 0.504, 0.3542], ["Ga", 0.4923, 0.2445, 0.3553], ["Ga", 0.7507, 0.9981, 0.3586], ["Ga", 0.4998, 0.7471, 0.3592], ["Ga", 0.7411, 0.4897, 0.3541], ["Sb", 0.125, 0.125, 0.3107], ["Sb", 0.375, 0.375, 0.3107], ["Sb", 0.125, 0.625, 0.3107], ["Sb", 0.375, 0.875, 0.3107], ["Sb", 0.625, 0.125, 0.3107], ["Sb", 0.875, 0.375, 0.3107], ["Sb", 0.625, 0.625, 0.3107], ["Sb", 0.875, 0.875, 0.3107], ["Ga", 0.0, 0.0, 0.2663], ["Ga", 0.25, 0.25, 0.2663], ["Ga", 0.0, 0.5, 0.2663], ["Ga", 0.25, 0.75, 0.2663], ["Ga", 0.5, 0.0, 0.2663], ["Ga", 0.75, 0.25, 0.2663], ["Ga", 0.5, 0.5, 0.2663], ["Ga", 0.75, 0.75, 0.2663], ["Sb", 0.125, 0.375, 0.2219], ["Sb", 0.375, 0.125, 0.2219], ["Sb", 0.125, 0.875, 0.2219], ["Sb", 0.375, 0.625, 0.2219], ["Sb", 0.625, 0.375, 0.2219], ["Sb", 0.875, 0.125, 0.2219], ["Sb", 0.625, 0.875, 0.2219], ["Sb", 0.875, 0.625, 0.2219], ["Ga", 0.0, 0.25, 0.1775], ["Ga", 0.25, 0.0, 0.1775], ["Ga", 0.0, 0.75, 0.1775], ["Ga", 0.25, 0.5, 0.1775], ["Ga", 0.5, 0.25, 0.1775], ["Ga", 0.75, 0.0, 0.1775], ["Ga", 0.5, 0.75, 0.1775], ["Ga", 0.75, 0.5, 0.1775], ["Sb", 0.125, 0.125, 0.1331], ["Sb", 0.375, 0.375, 0.1331], ["Sb", 0.125, 0.625, 0.1331], ["Sb", 0.375, 0.875, 0.1331], ["Sb", 0.625, 0.125, 0.1331], ["Sb", 0.875, 0.375, 0.1331], ["Sb", 0.625, 0.625, 0.1331], ["Sb", 0.875, 0.875, 0.1331], ["Ga", 0.0021, 0.0033, 0.0888], ["Ga", 0.2479, 0.2527, 0.0871], ["Ga", 0.0016, 0.5011, 0.0883], ["Ga", 0.2469, 0.7511, 0.0853], ["Ga", 0.4993, 0.0035, 0.0891], ["Ga", 0.7435, 0.2537, 0.0852], ["Ga", 0.5022, 0.5013, 0.0855], ["Ga", 0.7472, 0.7485, 0.0888], ["Sb", 0.1238, 0.3765, 0.0405], ["Sb", 0.3824, 0.1338, 0.0428], ["Sb", 0.1271, 0.89, 0.0407], ["Sb", 0.3771, 0.628, 0.0373], ["Sb", 0.6255, 0.3842, 0.0366], ["Sb", 0.8864, 0.1332, 0.0438], ["Sb", 0.6328, 0.8885, 0.0455], ["Sb", 0.8677, 0.6171, 0.0453], ["Ga", 0.9794, 0.2722, 0.9929], ["Ga", 0.2837, 0.0001, 0.9948], ["Ga", 0.9575, 0.7815, 0.0103], ["Ga", 0.2712, 0.4713, 0.9938], ["Ga", 0.4769, 0.2755, 0.9926], ["Ga", 0.7848, 0.9944, 0.0001], ["Ga", 0.4806, 0.7992, 0.002], ["Ga", 0.7889, 0.4766, 0.9915], ["Ti", 0.1783, 0.5543, 0.7098], ["Mg", 0.8227, 0.4955, 0.5083], ["Ti", 0.3722, 0.4992, 0.8367], ["Mg", 0.3968, 0.3426, 0.9168], ["Mg", 0.4186, 0.4649, 0.6777], ["Mg", 0.7542, 0.3849, 0.6924], ["Mg", 0.3015, 0.0725, 0.8859], ["O", 0.0217, 0.025, 0.6934], ["O", 0.75, 0.1332, 0.7948], ["Mg", 0.8981, 0.6767, 0.573], ["Mg", 0.3732, 0.1486, 0.7935], ["N", 0.377, 0.3205, 0.6419], ["O", 0.581, 0.9157, 0.5514], ["Ti", 0.9781, 0.3944, 0.5673], ["Mg", 0.777, 0.7705, 0.6318], ["Mg", 0.1214, 0.4411, 0.7955], ["O", 0.2889, 0.7538, 0.918], ["O", 0.2372, 0.534, 0.9456], ["N", 0.8424, 0.8575, 0.9781], ["Mg", 0.0745, 0.673, 0.6413], ["Ti", 0.1056, 0.7291, 0.7861], ["Ti", 0.0026, 0.6596, 0.853], ["Mg", 0.4151, 0.0039, 0.7221], ["N", 0.3372, 0.3536, 0.5619], ["Mg", 0.2996, 0.6164, 0.6251], ["Mg", 0.9437, 0.4075, 0.8381], ["N", 0.0, 0.7687, 0.5371], ["O", 0.4983, 0.5222, 0.9339], ["Mg", 0.9611, 0.5664, 0.7408], ["Mg", 0.1793, 0.0935, 0.6892], ["O", 0.6402, 0.5755, 0.7754], ["O", 0.4532, 0.5324, 0.6191], ["O", 0.9049, 0.8446, 0.4597], ["O", 0.1202, 0.2494, 0.6742], ["O", 0.7489, 0.5723, 0.9532], ["Mg", 0.6833, 0.6421, 0.7249], ["O", 0.9851, 0.7182, 0.7539], ["Mg", 0.8884, 0.8027, 0.7848], ["Mg", 0.03, 0.3248, 0.7173], ["Mg", 0.8046, 0.573, 0.899], ["O", 0.9131, 0.6704, 0.6292], ["N", 0.4842, 0.4269, 0.4966], ["Mg", 0.7747, 0.4839, 0.7714], ["O", 0.2356, 0.9381, 0.7202], ["O", 0.5269, 0.6948, 0.5392], ["Mg", 0.0959, 0.1894, 0.7907], ["Mg", 0.294, 0.3225, 0.7386], ["Mg", 0.8323, 0.1416, 0.5836], ["N", 0.6462, 0.6141, 0.8779], ["Mg", 0.4257, 0.5909, 0.5163], ["Mg", 0.9835, 0.2777, 0.6403], ["N", 0.1577, 0.4288, 0.7383], ["O", 0.9332, 0.5286, 0.5525], ["O", 0.592, 0.0437, 0.7184], ["Ti", 0.5534, 0.052, 0.523], ["O", 0.891, 0.5581, 0.8514], ["Mg", 0.6624, 0.221, 0.9213], ["O", 0.2482, 0.0694, 0.9473], ["Mg", 0.771, 0.9719, 0.8091], ["Mg", 0.6077, 0.0914, 0.7742], ["Mg", 0.4243, 0.8283, 0.5256], ["O", 0.8203, 0.187, 0.9023], ["O", 0.2373, 0.4426, 0.8405], ["O", 0.8671, 0.3128, 0.5882], ["Ti", 0.5902, 0.1743, 0.5923], ["Ti", 0.5888, 0.4747, 0.8921], ["O", 0.0353, 0.3395, 0.5234], ["O", 0.7192, 0.1517, 0.6257], ["Mg", 0.2473, 0.2817, 0.8423], ["N", 0.4765, 0.4041, 0.8617], ["O", 0.9777, 0.2058, 0.7528], ["Ti", 0.9291, 0.819, 0.9352], ["N", 0.2777, 0.0877, 0.6321], ["O", 0.4393, 0.3946, 0.7288], ["O", 0.7173, 0.0411, 0.955], ["O", 0.1693, 0.1565, 0.5588], ["Mg", 0.2295, 0.8231, 0.5998], ["O", 0.3859, 0.8997, 0.9794], ["Mg", 0.6694, 0.8884, 0.9464], ["O", 0.9608, 0.1198, 0.6225], ["Mg", 0.1524, 0.6746, 0.5352], ["Mg", 0.3192, 0.1608, 0.5788], ["N", 0.5143, 0.1074, 0.6383], ["O", 0.5475, 0.5846, 0.6963], ["O", 0.5455, 0.7814, 0.9506], ["O", 0.5971, 0.9683, 0.8103], ["Ti", 0.4442, 0.3875, 0.5997], ["O", 0.6311, 0.1584, 0.8668], ["O", 0.8257, 0.9034, 0.659], ["O", 0.3759, 0.9975, 0.7794], ["Ti", 0.0107, 0.9199, 0.5456], ["Mg", 0.6181, 0.8272, 0.7802], ["O", 0.7492, 0.7995, 0.8123], ["Ti", 0.2887, 0.809, 0.7014], ["O", 0.34, 0.1532, 0.7096], ["O", 0.1118, 0.6323, 0.8898], ["O", 0.6834, 0.1, 0.5558], ["O", 0.3863, 0.848, 0.5881], ["Ti", 0.9019, 0.0324, 0.6634], ["O", 0.9346, 0.4435, 0.7786], ["Mg", 0.218, 0.2352, 0.9548], ["Mg", 0.5815, 0.0019, 0.8672], ["Ti", 0.3822, 0.1748, 0.6584], ["O", 0.7065, 0.506, 0.5476], ["O", 0.4939, 0.7631, 0.8061], ["Mg", 0.1836, 0.3123, 0.5435], ["O", 0.0888, 0.3714, 0.6019], ["O", 0.2319, 0.3056, 0.9032], ["O", 0.6112, 0.7429, 0.6379], ["Mg", 0.2367, 0.7205, 0.8615], ["O", 0.252, 0.8059, 0.8091], ["O", 0.8274, 0.3028, 0.8308], ["O", 0.3995, 0.5569, 0.7895], ["O", 0.9128, 0.3718, 0.6785], ["O", 0.3627, 0.6187, 0.8656], ["O", 0.8132, 0.557, 0.7183], ["N", 0.2605, 0.515, 0.6677], ["Mg", 0.5152, 0.2494, 0.8415], ["N", 0.3012, 0.7069, 0.5078], ["N", 0.2806, 0.2491, 0.4938], ["Mg", 0.7381, 0.7726, 0.867], ["Mg", 0.4047, 0.8586, 0.9243], ["Mg", 0.5675, 0.3043, 0.7413], ["O", 0.731, 0.4891, 0.6443], ["O", 0.0405, 0.5802, 0.6879], ["O", 0.0581, 0.2024, 0.9512], ["O", 0.2494, 0.2393, 0.7844], ["O", 0.8464, 0.9403, 0.7593], ["O", 0.8671, 0.0403, 0.849], ["Mg", 0.8221, 0.0258, 0.9072], ["Mg", 0.5281, 0.7745, 0.6892], ["Mg", 0.871, 0.3302, 0.9195], ["N", 0.584, 0.3273, 0.5836], ["O", 0.1321, 0.0856, 0.8763], ["Mg", 0.4089, 0.966, 0.6273], ["Mg", 0.0737, 0.2462, 0.8868], ["Mg", 0.546, 0.7883, 0.587], ["O", 0.1128, 0.9287, 0.5841], ["Ti", 0.6455, 0.133, 0.6742], ["Mg", 0.5016, 0.5324, 0.7482], ["N", 0.4651, 0.1527, 0.5495], ["O", 0.7008, 0.3824, 0.9033], ["Mg", 0.7383, 0.9247, 0.5583], ["N", 0.8079, 0.6619, 0.4907], ["N", 0.8703, 0.3606, 0.9755], ["O", 0.6557, 0.8005, 0.725], ["O", 0.4555, 0.9626, 0.4917], ["N", 0.0832, 0.6411, 0.4714], ["Mg", 0.8849, 0.5389, 0.6651], ["Mg", 0.2046, 0.3666, 0.6461], ["Ti", 0.7808, 0.1749, 0.8471], ["O", 0.7573, 0.7665, 0.5736], ["Mg", 0.6112, 0.6383, 0.9413], ["O", 0.8847, 0.9895, 0.5595], ["Ti", 0.9516, 0.724, 0.4885], ["O", 0.516, 0.2155, 0.7849], ["O", 0.7969, 0.0911, 0.6943], ["O", 0.4141, 0.8938, 0.6774], ["O", 0.2272, 0.7606, 0.655], ["N", 0.0166, 0.8009, 0.8284], ["O", 0.0354, 0.7465, 0.9625], ["Mg", 0.1528, 0.1147, 0.505], ["Mg", 0.0897, 0.0527, 0.9304], ["Mg", 0.9671, 0.0433, 0.7486], ["O", 0.9705, 0.9527, 0.9167], ["Mg", 0.9501, 0.2737, 0.4813], ["O", 0.5146, 0.2508, 0.9418], ["Mg", 0.6356, 0.3805, 0.5237], ["O", 0.0861, 0.0263, 0.7903], ["Mg", 0.8384, 0.2646, 0.7728], ["Mg", 0.3685, 0.6103, 0.9219], ["O", 0.9995, 0.3894, 0.8944], ["Mg", 0.7457, 0.9322, 0.7137], ["O", 0.371, 0.1776, 0.8509], ["Mg", 0.5996, 0.582, 0.6428], ["O", 0.1763, 0.6673, 0.5913], ["O", 0.7209, 0.3511, 0.7485], ["Mg", 0.1191, 0.0797, 0.6048], ["O", 0.6248, 0.2684, 0.6879], ["Mg", 0.1619, 0.6799, 0.9404], ["Mg", 0.148, 0.4626, 0.8965], ["O", 0.2108, 0.6946, 0.7384], ["Mg", 0.4314, 0.9025, 0.8209], ["O", 0.0591, 0.9828, 0.4991], ["N", 0.6075, 0.1236, 0.4756], ["Mg", 0.0267, 0.9809, 0.8437], ["N", 0.0964, 0.6046, 0.8128], ["O", 0.4074, 0.7483, 0.7267], ["O", 0.0794, 0.2998, 0.8307], ["O", 0.3388, 0.3405, 0.975], ["Mg", 0.2222, 0.9487, 0.7778], ["Mg", 0.6831, 0.6629, 0.5357], ["O", 0.0776, 0.1877, 0.4621], ["N", 0.7887, 0.3293, 0.4921], ["Mg", 0.5839, 0.6411, 0.8229], ["Ti", 0.4058, 0.2927, 0.5183], ["Mg", 0.3578, 0.7103, 0.7784], ["Mg", 0.7315, 0.4127, 0.5955], ["O", 0.8684, 0.7303, 0.8981], ["O", 0.4242, 0.9533, 0.8781], ["O", 0.6966, 0.9111, 0.8918]]}, "definitions": "The barrier for holes is the channel's valence edge less the insulator's, and that for electrons is the insulator's conduction edge less the channel's. By our own rule, the glass's valence edge passes over one filled level for every 20 anions, which in oxides usually puts it 0.2 to 0.7 eV under the highest, and with nitrogen can put it further. Its conduction edge passes over up to as many empty levels that are spread over fewer than ten atoms.", "run_times": ["r²SCAN and HSE06 on the channel's crystal in our DFT code (8 atoms): 64 s on 16 vCPUs (AMD EPYC).", "melt, quench and vibrations of the glass with PET-MAD, 6 runs (126 atoms): 1,205 to 3,466 s each on 4 vCPUs (AMD EPYC, Intel Xeon).", "r²SCAN relaxation of the glass in our DFT code, 6 runs (126 atoms): 212 to 1,013 s each on 16 vCPUs (AMD EPYC, Intel Xeon).", "levels of the glass in our DFT code, once with HSE06 and twice with dielectric-dependent PBE0, 6 runs (126 atoms): 487 to 698 s each on 16 vCPUs (AMD EPYC, Intel Xeon).", "melt and quench of the insulator on the channel with PET-MAD, 10 runs (289 atoms): 868 to 2,065 s each on 16 vCPUs (AMD EPYC, Intel Xeon).", "r²SCAN relaxation of the stack in our DFT code, 10 runs (289 atoms): 389 to 1,651 s each on 16 vCPUs (AMD EPYC, Intel Xeon)."]}